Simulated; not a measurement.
{"formula": "ZrVP", "space_group": "P4/nmm", "property": "electric field gradients and quadrupole couplings", "method": {"name": "r²SCAN", "program": "dft", "known_error": "In our tests on 74 crystals, 83 quadrupole couplings of various elements lay typically 10% from the measured ones, and within 25% four times in five, though small ones can be far off."}, "notes": ["The gradients are for atoms at rest. Vzz is the tensor's principal value of largest size. A coupling is the size of eQVzz/h, for the isotope's tabulated quadrupole moment Q (Stone, IAEA, INDC(NDS)-0833, 2021)."], "caution": "Some of these results are doubtful; see the notes after them.", "structure": {"origin_choice": 2, "cell": {"a": 3.622, "c": 7.028}, "sites": [["Zr", "2c", 0.25, 0.25, 0.3563], ["V", "2a", 0.75, 0.25, 0], ["P", "2c", 0.25, 0.25, 0.756]], "relaxed_in": "r²SCAN", "starting_structure": "a calculated one from the Alexandria database"}, "values": {"sites": {"Zr": {"Vzz_1e21_V_per_m2": -4.33, "asymmetry": 0.0, "isotope": "91Zr", "quadrupole_coupling_size_MHz": 18.4, "highest_NQR_line_MHz": 5.53}, "V": {"Vzz_1e21_V_per_m2": 1.89, "asymmetry": 0.0, "Vzz_axis": "along c", "isotope": "51V", "quadrupole_coupling_size_MHz": 2.37, "highest_NQR_line_MHz": 0.509}, "P": {"Vzz_1e21_V_per_m2": 0.73, "asymmetry": 0.0}}}, "ground_state": {"method": "r²SCAN", "program": "dft", "energy_above_hull_meV_per_atom": 12, "magnetic_order": "none"}, "notes_on_the_results": {"notes": ["By Löwdin's projections, V's d orbitals hold 4.09 electrons, and dxy + dx²−y² − (dxz + dyz)/2 − dz² is +0.11, with z along the axis of Vzz. These counts move charge from anions to cations, so they compare only between sites with like neighbours, and to about 0.03 electron. A positive imbalance makes Vzz more positive, but uneven p orbitals, which aren't counted, often outweigh it.", "At Zr and P, a coarser mesh of k-points may change the gradient by up to a quarter, or by 0.04 × 10²¹ V/m² where it is small.", "The remaining notes are on the crystal's structure and ground state.", "The crystal's relaxation began in space group Pmmn with 6 atoms in the primitive cell, and ended within 0.03 Å of the higher symmetry of space group P4/nmm.", "The crystal lies 12 meV per atom above another structure of this formula, a measured one (COD 1534680) in space group Pnma."]}, "run_times": {"this_property": ["r²SCAN single point with electric field gradients (6 atoms, 4,096 k-points): 9 s on 16 vCPUs (AMD EPYC).", "r²SCAN single point with electric field gradients (6 atoms, 1,944 k-points): 17 s on 4 vCPUs (Intel Xeon).", "r²SCAN single point (6 atoms, 968 k-points): 12 s on 4 vCPUs (AMD EPYC).", "Together these used 4.3 vCPU-minutes."]}}